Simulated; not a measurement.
{"formula": "Sr2MgIn2", "space_group": "C2/m", "property": "optical response and colour of a metal", "method": {"name": "r²SCAN", "program": "dft", "known_error": "In our tests on 21 metals, its reflectance near 633 nm missed the measured one by 4 percentage points in the median, but by 19 to 28 in copper, TiN and AuAl₂, and in an earlier test by 38 in VN."}, "notes": ["The spectrum is that of independent particles, without local fields or spin–orbit coupling. The free electrons' damping isn't calculated, but taken as 0.1 eV. The transitions between bands are smeared by 0.1 eV, and their lifetimes, which would smooth peaks and dips, are left out.", "A reflectance is a flat surface's at normal incidence, and the colour is that of its mirror reflection in daylight. They and ε are means over polarisations. The film is free-standing and has that mean ε, and the sunlight is AM1.5G. The sphere is far smaller than the wavelength, and a value for a range is a mean over photon energy. The dip is the lowest clear local minimum from 390 to 750 nm, and its place is only rough.", "The lowest plasmon is taken as the first energy at which ε₁ rises through zero with an ε₂ under 2, or under 5 if that zero is sharp. The strongest peak of energy loss can lie far higher. Over 8 eV ε₁ often grazes zero, so the plasmon can be many eV wide, and another zero could have counted. Its energy hasn't been tested against measurement."], "values": {"unscreened_plasma_energy_of_free_electrons_eV": 3.06, "least_unscreened_plasma_energy_over_polarisations_eV": 2.69, "polarisation_of_plasmon_and_onset": "in the direction in which the crystal conducts best", "lowest_plasmon_eV": 10.48, "interband_onset_eV": null, "reflectance_percent": {"450 nm": 48, "550 nm": 57, "633 nm": 58, "650 nm": 58}, "permittivity_at_633_nm": {"ε1": -6.0, "ε2": 15}, "dip_in_reflectance": {"wavelength_nm": 460, "reflectance_percent": 47}, "interband_ε2": {"0.5 eV": 44, "0.75 eV": 23, "1 eV": 20, "1.25 eV": 23, "1.5 eV": 23, "2 eV": 15, "3 eV": 9.2, "5 eV": 3.8}, "plasmonic_quality_−ε1/ε2_at_633_nm": 0.39, "colour_CIELAB": {"L*": 80, "a*": 1, "b*": 7, "C*": 7}, "sunlight_absorbed_by_an_opaque_piece_percent": 43, "daylight_through_a_10_nm_film_percent": 35, "width_of_hyperbolic_range_eV": 0.0, "absorption_of_a_small_sphere_in_water_um2_per_um3": {"400 to 700 nm": 24, "700 to 1350 nm": 6.5}, "mean_interband_ε2_from_800_to_2500_nm": 25}, "structure": {"cell": {"a": 12.416, "b": 4.985, "c": 12.114, "beta": 118.26}, "sites": [["Sr", "4i", 0.0036, 0, 0.3284], ["Sr", "4i", 0.1867, 0, 0.1051], ["Mg", "4i", 0.2775, 0, 0.6339], ["In", "4i", 0.3643, 0, 0.4328], ["In", "4i", 0.4844, 0, 0.1157]], "relaxed_in": "r²SCAN", "starting_structure": "a calculated one from the Alexandria database"}, "ground_state": {"method": "r²SCAN", "program": "dft", "energy_above_hull_meV_per_atom": 28, "magnetic_order": "none"}, "notes_on_the_results": {"notes": ["The free electrons' plasma energy is 3.06 eV (3.5 along b, 2.9 nearly perpendicular to the bc plane and 2.7 at 3° from c). The plasmon is given for light polarised in the direction in which the crystal conducts best. That polarisation's ε₁ first rises through zero at 2.54 eV, but with an ε₂ of 8.4 that is too damped to count as a plasmon. The lowest zero that is sharp, or has little loss, is the plasmon at 10.48 eV.", "For light polarised in the direction in which the crystal conducts best, the ε₂ of the transitions between bands is already over 1 at 0.3 eV, the lowest energy that is looked at, so no onset is given. A clear window, in which it stays under 1 just above the plasmon, is looked for only where the plasmon lies under 5 eV.", "At 633 nm, by axis, ε is −9.4 + 15i nearly perpendicular to the ab plane, −5.9 + 19i at 8° from a and −2.6 + 13i along b. Depending on the polarisation, the reflectance runs from 51 to 63%, a contrast of 12 points.", "The absorption of a small sphere of it in water has no strong, clear peak between 0.5 and 5 eV, but rises to 124 μm² per μm³ by 5 eV. The sphere's plasmon needs ε₁ near −3.5 and a small ε₂.", "From 0.79 eV to 1.46 eV, ε₁ is negative for one polarisation and positive for another, and that is the widest of several such stretches. But to count as hyperbolic it has to be larger in size than ε₂ in both, and no such range is 0.05 eV wide. Within that stretch it comes nearest at 1.08 eV, where ε is −7.4 + 17i along b and 9.1 + 24i at 52° from a."]}, "run_times": {"this_property": ["r²SCAN single point with independent-particle optics (10 atoms, 240 k-points, 167 bands, k·p interpolation between the k-points): 57 s on 16 vCPUs (AMD EPYC)."]}}